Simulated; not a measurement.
{"formula": "CsPbHgCl5", "space_group": "C2/c", "property": "electric field gradients and quadrupole couplings", "method": {"name": "r²SCAN+rVV10", "program": "dft", "known_error": "These runs use's own PAW data, which differ from the ground state's."}, "notes": ["The gradients are for atoms at rest. Vzz is the tensor's principal value of largest size. A coupling is the size of eQVzz/h, for the isotope's tabulated quadrupole moment Q (Stone, IAEA, INDC(NDS)-0833, 2021). A site's number counts its element's sites in the structure's order.", "Spin–orbit coupling is left out, which can move the gradients at and beside Pb and Hg. In our tests it moved some heavy elements' by next to nothing, and Bi's in Bi₂Se₃ by over half.", "We haven't compared a gradient at Pb and Hg with measurement, so the known error doesn't cover it.", "The remaining notes are on the crystal's structure and ground state.", "Without spin–orbit coupling, the gap in r²SCAN+rVV10 of a halide of Tl or Pb is typically about 10% too narrow.", "With spin–orbit coupling a gap in r²SCAN+rVV10 is usually too narrow, so it needn't be nearer the real one than the gap without."], "structure": {"cell": {"a": 9.101, "b": 12.77, "c": 10.086, "beta": 111.11}, "sites": [["Cs", "4e", 0, 0.3535, 0.25], ["Pb", "4a", 0, 0, 0], ["Hg", "4e", 0, 0.684, 0.25], ["Cl", "4e", 0, 0.0908, 0.25], ["Cl", "8f", 0.113, 0.2104, 0.6007], ["Cl", "8f", 0.179, 0.4272, 0.9531]], "relaxed_in": "r²SCAN+rVV10", "starting_structure": "a calculated one from the Alexandria database"}, "values": {"sites": {"Cs": {"Vzz_1e21_V_per_m2": 6.05, "asymmetry": 0.01, "isotope": "133Cs", "quadrupole_coupling_size_MHz": 0.502, "highest_NQR_line_MHz": 0.108}, "Pb": {"Vzz_1e21_V_per_m2": -20.7, "asymmetry": 0.17}, "Hg": {"Vzz_1e21_V_per_m2": -11.9, "asymmetry": 0.67, "Vzz_axis": "along c", "isotope": "201Hg", "quadrupole_coupling_size_MHz": 111, "highest_NQR_line_MHz": 59.7}, "Cl1": {"Vzz_1e21_V_per_m2": 6.03, "asymmetry": 0.54, "isotope": "35Cl", "quadrupole_coupling_size_MHz": 11.9, "highest_NQR_line_MHz": 6.25}, "Cl2": {"Vzz_1e21_V_per_m2": 13.5, "asymmetry": 0.36, "isotope": "35Cl", "quadrupole_coupling_size_MHz": 26.7, "highest_NQR_line_MHz": 13.6}, "Cl3": {"Vzz_1e21_V_per_m2": 13.5, "asymmetry": 0.31, "isotope": "35Cl", "quadrupole_coupling_size_MHz": 26.7, "highest_NQR_line_MHz": 13.6}}}, "ground_state": {"method": "r²SCAN+rVV10", "program": "dft", "energy_above_hull_meV_per_atom": 77, "magnetic_order": "none"}, "run_times": {"this_property": ["r²SCAN+rVV10 single point with electric field gradients (16 atoms, 84 k-points): 24 s on 4 vCPUs (Intel Xeon)."]}}